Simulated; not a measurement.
{"formula": "Pr2Co2I", "space_group": "P6_3/mmc", "property": "plasma frequency and Fermi velocity", "method": {"name": "r²SCAN+rVV10", "program": "Our DFT code and BoltzTraP2 26.3.1", "known_error": "In our tests on 28 metals, its plasma frequencies missed the measured ones by 13% in the median and were mostly too high, most of all in the magnets Fe and FeSn, at 1.7 and 2.6 times the measured."}, "notes": ["BoltzTraP2 interpolated the bands from 224 irreducible k-points. The sums over the Fermi surface are at 300 K, without spin–orbit coupling. The plasma frequency is Drude's, unscreened. All electrons are taken to have one mean free path λ, which isn't calculated. Correlations that make electrons heavier are left out.", "These are the figures of the magnetic order that is given, and can change much with that order.", "The remaining notes are on the crystal's structure and ground state.", "Pr is calculated as trivalent, with its 4f electrons held in the core, so their moment and levels are left out. Its PAW file is pslibrary's, regenerated with an added f projector that was set by agreement with VASP.", "The ground state's values with spin–orbit coupling are our DFT code's without it, plus the changes that VASP finds in r²SCAN, since our DFT code can't add it with our PAW files that hold 4f electrons in the core.", "r²SCAN+rVV10 can give a metal moments that are too large, or that the real one lacks, and can choose the wrong order."], "caution": "The crystal's structure or ground state is in some doubt; see the notes after the results.", "structure": {"cell": {"a": 4.057, "c": 17.661}, "sites": [["Pr", "4e", 0, 0, 0.1072], ["Co", "4f", "1/3", "2/3", 0.5025], ["I", "2c", "1/3", "2/3", 0.25]], "relaxed_in": "r²SCAN+rVV10", "starting_structure": "a calculated one from the Materials Project"}, "values": {"plasma_frequency_eV": 2.2, "rms_fermi_velocity_1e5_m_per_s": 2.99, "resistivity_times_mean_free_path_1e-16_ohm_m2": 34.6, "lowest_plasma_frequency_eV": 1.58, "highest_plasma_frequency_eV": 2.45, "resistivity_times_mean_free_path_along_best_axis_1e-16_ohm_m2": 29.1, "resistivity_times_mean_free_path_along_worst_axis_1e-16_ohm_m2": 55.7, "spin_polarisation_of_current_percent": 24}, "ground_state": {"method": "r²SCAN+rVV10", "program": "our DFT code", "energy_above_hull_meV_per_atom": 0, "magnetic_order_without_4f_moments": "ferromagnetic", "kind_of_order_is_decided_in_this_method": false}, "notes_on_the_results": {"notes": ["The plasma frequency is 2.45 eV in the ab plane and 1.58 along c, with a root mean square of 2.20.", "The resistivity times λ is 29.1 × 10⁻¹⁶ Ω m² in the ab plane and 55.7 along c, with a harmonic mean of 34.6.", "The mean plasma frequency is 1.73 eV for the majority spin and 1.36 eV for the minority spin, which add in squares. In these sums the two spins have 0.17 and 0.36 states per eV and atom, with root-mean-square velocities of 4.17 and 2.23 × 10⁵ m/s. With one relaxation time, the current's spin polarisation is 24%, in favour of the majority spin.", "The remaining notes are on the crystal's structure and ground state.", "The magnetic order is undecided, since the lowest states are too close to rank with confidence."]}, "run_times": {"this_property": ["Our DFT code, r²SCAN+rVV10 single point with band energies, 5 runs (10 atoms, 432 k-points, spin-polarised): from 19 s (bands at 38 k-points) to 44 s (bands at 320 k-points) on 16 vCPUs (AMD EPYC), summing to 2.7 min.", "BoltzTraP2, band interpolation and Boltzmann transport, 3 runs (10 atoms, 12 bands): from 4 s (90 irreducible k-points) to 6 s (38 irreducible k-points) on 4 vCPUs (Intel Xeon), summing to 15 s.", "Together these used 44 vCPU-minutes."]}}